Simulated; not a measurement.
{"formula": "Pd(O2)F2", "space_group": "P-1", "property": "refractive index and optical absorption", "method": {"name": "r²SCAN+rVV10 by independent particles, moved to HSE06's gap, without excitons, local fields, phonons or spin–orbit coupling", "program": "dft", "known_error": "In our tests on 54 crystals with direct gaps over 1.2 eV, it missed the refractive index measured below the gap by 3% on average, while Abbe numbers were about a quarter too high, and absorption near the edge was often only half the measured."}, "notes": ["Local fields would lower the index and the absorption most for light polarised perpendicular to its layers. In our tests on four layered semiconductors, that index less the one within the layers was 0.2 to 0.6 too high, so a large birefringence may be half the real one, and a small one many times too small or of the wrong sign.", "Local fields, which are strong in an O–O pair, would lower the index most along its bond, and can halve the birefringence.", "The onsets share the error of HSE06's gap. We have no test on such crystals, and in our tests on nine compounds of Pd, Pt or Ir without moments, none an oxide, fluoride or chloride, HSE06 missed the measured gap by 0.3 eV on average, either way.", "Coordinates of k are in the reciprocal axes of the conventional cell.", "The remaining notes are on the crystal's structure and ground state.", "In our tests on compounds of Rh, Ir, Pd, Pt or Au with oxygen or a halogen, the gap in r²SCAN+rVV10 was typically 30 to 50% narrower than HSE06's, which may itself be too wide."], "values": {"refractive_index_at_long_wavelengths": 2.59, "electronic_permittivity": 6.73, "refractive_index_at_589_nm": 3.5, "refractive_index_at_589_nm_by_polarisation": {"at 25° from a": 2.06, "at 43° from b": 3.06, "at 32° from c": 4.8}, "birefringence_at_long_wavelengths": 1.289, "birefringence_at_589_nm": 2.74, "abbe_number": null, "onset_of_direct_absorption_at_1_per_μm_eV": 2.21, "onset_above_band_gap_eV": 0.05, "onset_of_direct_absorption_at_10_per_μm_eV": 2.26, "direct_absorption_at_589_nm_per_μm": 0, "efficiency_of_an_ideal_solar_cell_0.5_μm_thick_by_direct_absorption_percent": 17.9}, "structure": {"cell": {"a": 4.662, "b": 5.379, "c": 5.635, "alpha": 69.4, "beta": 87.44, "gamma": 68.46}, "sites": [["Pd", "2i", 0.0191, 0.1865, 0.1576], ["O", "2i", 0.1835, 0.6844, 0.5704], ["O", "2i", 0.3113, 0.8507, 0.4297], ["F", "2i", 0.2237, 0.0444, 0.8658], ["F", "2i", 0.2573, 0.4346, 0.1363]], "relaxed_in": "r²SCAN+rVV10", "starting_structure": "a calculated one from the Alexandria database"}, "ground_state": {"method": "r²SCAN+rVV10", "program": "dft", "energy_above_hull_meV_per_atom": 39, "magnetic_order": "none"}, "notes_on_the_results": {"notes": ["Every transition is moved up by 0.96 eV, which makes the least direct gap 2.21 eV, as in HSE06. The band gap in HSE06 is 2.16 eV, and without phonons nothing is absorbed between the two.", "The transition across r²SCAN+rVV10's least direct gap, at a point near k = (0.41, 0.23, 0.13), is weak: its Kane energy 2|p|²/m is 0.38 eV, as a mean over polarisations. No transition at that point up to 3.0 eV higher has a mean Kane energy of 1 eV. But absorption is strong just above that gap, so the transition across the least direct gap doesn't describe the edge.", "Some polarisation reaches 1 per μm at 2.21 eV, and at 2.39 eV all of them do, a spread of 0.18 eV. The first polarisation lies at 28° from c and the last at 14° from a, 90° apart.", "Up to 9 eV, the mean ε₂, smoothed, has 5 peaks, of which the lowest in energy and the most prominent are 11 at 2.5 eV, 8.9 at 3.2 eV, 13 at 4.0 eV and 4.3 at 6.2 eV.", "The mean index rises by 0.0186 from 656 to 486 nm, for an Abbe number of 135.0, which doesn't count, since the crystal absorbs at or near those wavelengths.", "Sunlight (AM1.5G) offers 11.3 mA/cm² above the band gap of 2.16 eV, of which a film 500 nm thick on a mirror, with no reflection at its front, absorbs 10.4 by direct transitions. With only the radiative loss of a perfect absorber with that gap, a film's efficiency would be 17.9%."]}, "run_times": {"this_property": ["HSE06 single point with band energies (10 atoms, 140 k-points, bands at 9 k-points): 28 s on 16 vCPUs (AMD EPYC).", "r²SCAN+rVV10 single point with independent-particle optics, 2 runs (10 atoms, 150 k-points): 25 s (1 k-point for the optics, 24 empty bands) and 4.2 min (39 empty bands) on 4 vCPUs (AMD EPYC).", "Together these used 26 vCPU-minutes."]}}